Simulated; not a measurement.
{"formula": "TiNi10B3", "space_group": "Fm-3m", "property": "plasma frequency and Fermi velocity", "method": {"name": "r²SCAN", "program": "The DFT code and BoltzTraP2 26.3.1", "known_error": "In our tests on 28 metals, its plasma frequencies missed the measured ones by 13% in the median and were mostly too high, most of all in the magnets Fe and FeSn, at 1.7 and 2.6 times the measured."}, "notes": ["BoltzTraP2 interpolated the bands from 455 irreducible k-points. The sums over the Fermi surface are at 300 K, without spin–orbit coupling. The plasma frequency is Drude's, unscreened. All electrons are taken to have one mean free path λ, which isn't calculated. Correlations that make electrons heavier are left out."], "values": {"plasma_frequency_eV": 2.72, "rms_fermi_velocity_1e5_m_per_s": 2.38, "resistivity_times_mean_free_path_1e-16_ohm_m2": 17.5}, "structure": {"cell": {"a": 10.356}, "sites": [["Ti", "8c", 0.25, 0.25, 0.25], ["Ni", "32f", 0.3826, 0.3826, 0.3826], ["Ni", "48h", 0, 0.1688, 0.1688], ["B", "24e", 0.2688, 0, 0]], "relaxed_in": "r²SCAN", "starting_structure": "a calculated one from the Alexandria database"}, "ground_state": {"method": "r²SCAN", "program": "dft", "energy_above_hull_meV_per_atom": 40, "magnetic_order": "none"}, "notes_on_the_results": {"notes": ["On their own k-mesh, these sums have 0.50 states per eV and atom at the Fermi level."]}, "run_times": {"this_property": ["r²SCAN single point with band energies, 10 runs (28 atoms, 6×6×6 k-mesh): from 14 s (bands at 35 k-points) to 53 s (bands at 320 k-points) on 16 vCPUs, summing to 5.5 min.", "BoltzTraP2, band interpolation and Boltzmann transport, 5 runs (28 atoms): from 7 s (14 bands, 20 irreducible k-points) to 13 s (15 bands, 455 irreducible k-points) on 4 vCPUs (Intel Xeon), summing to 43 s.", "Together these used 91 vCPU-minutes."]}}